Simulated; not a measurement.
{"formula": "CsLiMoBr6", "space_group": "C2", "property": "orbital make-up of the electronic states", "method": {"name": "r²SCAN+U+rVV10 (U = 2.7 eV on Mo), with Löwdin's projections of the states", "program": "our DFT code", "known_error": "In our tests on eleven compounds of Cr to Ni, VASP's U, which acts on other orbitals than our DFT code's, gave the d states 1 to 9 points more of the valence edge, in one made the lowest empty state another band's, and moved the d states' centre up by up to 0.4 eV and the anion's p down by up to 0.6 in the five where those were compared, while another choice of orbitals often changes a share by 10 to 60% of itself."}, "notes": ["Our DFT code projects the states on free atoms' orbitals, made orthogonal by Löwdin's method, and our own script averages over energy, so counts and shares are approximate.", "A shell's centre is the mean energy of the middle 80% of its filled states, over all its element's atoms, and its marks are the means around their 10% and 90% points. Its count includes its share of the bonds, so a formally empty shell has one too.", "Energies are from the valence-band top, and states are counted down to −17 eV. A shell may have gaps between its marks, so its centre is a mean and needn't be a level. Weight in a distant band can pull a mark far out, and the centre too.", "The U lowers the filled states of the shell that it acts on and raises the empty ones, so these figures depend on its size.", "The shares of the highest filled and the lowest empty state are means over any states that are degenerate with them. Those within 0.3 eV can differ, since a flatter band nearby can outweigh that state.", "The rest of the states lies in shells that aren't named, such as most elements' outer s, or in no orbital, as between the atoms. Most metals' empty p shells aren't projected on, so their neighbours' counts and shares take in part of that weight.", "The empty d shell of Cs isn't projected on, so the other atoms' shares take in part of that weight.", "These states are calculated without spin–orbit coupling, which would split Br 4p and Cs 5p.", "The remaining notes are on the crystal's structure and ground state.", "r²SCAN+U+rVV10 can choose the wrong magnetic order, or give one to a crystal that really has none.", "With a U, an order of the d orbitals can distort a crystal far more than it really does."], "caution": "The crystal's structure or ground state is in some doubt; see the notes after the results.", "values": {"filled_shells": {"Cs 5p": {"electrons_per_atom": 6.0, "centre_eV": -6.99, "lower_mark_eV": -7.0, "upper_mark_eV": -6.9}, "Mo 4d": {"electrons_per_atom": 4.5, "centre_eV": -3.02, "lower_mark_eV": null, "upper_mark_eV": -0.6}, "Br 4p": {"electrons_per_atom": 5.4, "centre_eV": -1.62, "lower_mark_eV": -3.3, "upper_mark_eV": -0.4}}, "shares_within_0.3_eV_of_the_valence_band_top_percent": {"Br 4p": 79, "Mo 4d": 20, "the rest": 2}, "shares_within_0.3_eV_of_the_conduction_band_bottom_percent": {"Mo 4d": 64, "Br 4p": 34, "the rest": 3}, "shares_of_the_highest_filled_state_percent": {"Br 4p": 76, "Mo 4d": 23, "the rest": 1}, "shares_of_the_lowest_empty_state_percent": {"Mo 4d": 65, "Br 4p": 31, "the rest": 4}, "other_spins_edge_below_the_valence_band_top_eV": 0.29, "other_spins_edge_above_the_conduction_band_bottom_eV": 1.45, "top_and_bottom_have_opposite_spins": false}, "structure": {"cell": {"a": 6.815, "b": 11.609, "c": 8.117, "beta": 91.17}, "sites": [["Cs", "2a", 0, 0, 0], ["Li", "2b", 0, 0.6744, 0.5], ["Mo", "2b", 0, 0.3313, 0.5], ["Br", "4c", 0.1402, 0.4952, 0.6792], ["Br", "4c", 0.1753, 0.1871, 0.6828], ["Br", "4c", 0.1965, 0.8232, 0.687]], "relaxed_in": "r²SCAN+U+rVV10 (U = 2.7 eV on Mo)", "starting_structure": "a calculated one from the Alexandria database"}, "ground_state": {"method": "r²SCAN+U+rVV10", "program": "our DFT code", "energy_above_hull_meV_per_atom": 94, "magnetic_order": "ferromagnetic", "kind_of_order_is_decided_in_this_method": false}, "notes_on_the_results": {"notes": ["Part of Mo 4d lies far down, among the s bands, which pull its lower mark down to −6.1 eV, so that isn't given as a value.", "The highest energy at which Cs 5p holds most of the states is −6.92 eV, and the next band begins 2.90 eV above that.", "The remaining notes are on the crystal's structure and ground state.", "The crystal's relaxation began in space group P312 with 9 atoms in the primitive cell, and didn't keep that symmetry.", "The magnetic order is undecided, since the lowest states are too close to rank with confidence.", "The gap depends on the order: in r²SCAN+U+rVV10 and on the same k-points, another state, with opposed spins and no net moment, has a gap that is 0.08 eV wider.", "The electrons with a U may settle in several states, and this is the lowest that a search found in this cell.", "The gap in r²SCAN+U+rVV10 may be too narrow, but a U on Mo or W can also open a gap in a crystal that is really a metal."]}, "run_times": {"this_property": ["Our DFT code, r²SCAN+U+rVV10 single point with density of states (9 atoms, 100 k-points, 700-point k-mesh for the density of states, spin-polarised): 2.7 min on 16 vCPUs (Intel Xeon)."]}}